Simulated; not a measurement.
{"film": "hydrogenated amorphous silicon nitride (SiN:H) with 20% H", "guest": "Ta", "charge": "0", "method": "Plane-wave PAW DFT in our DFT code, at Γ, in fixed periodic cells with one added atom of the guest. Many starts were proposed by a learned potential, and r²SCAN found every structure here, with a cutoff of 330 eV, coarse grids and a held total spin. Energies are single points at those structures, with a free spin and the program's search for lower electronic states, in r²SCAN, r²SCAN+rVV10 and PBEsol at 570 eV, and in HSE06 and DD-PBE0 at 510 eV. (The cutoffs are smooth, and the program's warnings quote their upper ends, 10% higher.) Another method may prefer another site, spin or path than r²SCAN's. DD-PBE0 is PBE0 with 1/ε∞ of exact exchange, here 0.28. A full shell with a wide gap was tested for a magnetic state only in r²SCAN. There is no spin–orbit coupling, and no thermal or zero-point term. A cell's highest filled and lowest empty Kohn–Sham levels are given where they lie at the guest, shifted for its images, which can put them outside the gap.", "cells": "The film is modelled by 5 periodic cells, with no surface, which were chosen from 12 for a low energy and a wide gap. Each was built from chosen groups, with no dangling bond, by Wooten, Winer and Weaire's bond switching on our own rough springs, at a chosen 2.5 g/cm³, so its chemistry is assumed, and a deposited film has more defects. The learned potential PET-MAD-S 1.6 then relaxed each, with or without a brief anneal, and kept whichever of 40 or more local disturbances lowered it, and r²SCAN+rVV10 relaxed it to zero stress. This record uses 4 of them. Once relaxed, the fourth has one twofold N.", "check_against_measurements": "This film and charge haven't been checked. In the method's main check, which it missed, singly charged ions' barriers in SiO₂ and As₂Se₃ were about a quarter too low. Six looser comparisons were from 56% too low to 31% too high, and four disputed or doubtful measurements were missed by factors of 2 to 9.", "known_errors": "Cells' barriers scatter by a median 21% of their mean. A missed chain leaves a barrier too high, and a missed site too low. Searched twice as hard from another seed, 11 barriers under 2.8 eV moved by a mean of 7% (37% at worst). Higher ones are usually too high: 11 moved by a mean of 12% (39% at worst), mostly downwards. The RPA, at r²SCAN's structures, differed from 113 full shells' barriers by a mean of 4%, and VASP's r²SCAN from 14 barriers by 1%. In cells four times as large, 9 barriers at charge +1 moved by a mean of 1.4%, and 3 other saddles weren't found again. Real films have rarer and deeper traps, and other defects, than a few small cells do.", "film_alone": {"atoms_in_a_cell": {"Si": 44, "N": 62, "H": 26}, "density_g_per_cm3": 2.55, "r²SCAN_permittivity_at_Γ_as_a_median_of_three_cells": {"static": 6.71, "optical": 3.53}, "gap_at_Γ_eV": {"r²SCAN": 4.3, "r²SCAN+rVV10": 4.19, "PBEsol": 3.71, "HSE06": 5.17, "DD-PBE0": 6.19}, "flaws_summed_over_these_cells": {"N with 4 bonds": 1, "N with 2 bonds": 1}}, "definitions": "A cell's barrier is the highest top on the lowest chain of hops found that takes the guest from its lowest site to a site at least 10 Å away, and counts from the lowest site. The search, in r²SCAN, pulled the guest from the low sites in many directions, ran elastic bands between some of them, converged the saddles that mattered, and relaxed to both sides of each. The other methods were run only at the first site and r²SCAN's one or two highest tops, so they can miss their own highest. It's that atom's own barrier, with no field and no other defect. The charge is the whole cell's, and the barrier has no correction for its images. The film's strain energy is that of its atoms as they stand, with the guest taken away, over the untouched film. Its lasting change compares the last site with the first, each emptied and relaxed. Two of the film's atoms count as bonded up to 0.33 Å over their covalent radii's sum, unless both are Si, Ge, B or P and they share two or more N, O or C neighbours. A bond is listed as broken or made only if their distance also changes by over 0.5 Å, and a metal's contacts with metals, Si or Ge aren't listed.", "this_charge's_mean_energy_over_the_stablest_at_mid-gap_eV": {"r²SCAN": 0.0, "HSE06": 0.03}, "mean_barrier_eV": {"r²SCAN": 5.0, "r²SCAN+rVV10": 5.01, "PBEsol": 4.94, "HSE06": 5.13, "DD-PBE0": 5.17}, "methods_spread_percent_of_r²SCAN's": 5, "methods_agree_on_the_cells'_order": true, "rates": {"about": "log₁₀ of the rate a second of such a move, from each method's mean barrier, with an assumed prefactor of 10¹³ a second, no field, and the film and the charge unchanged. An error of 0.2 eV is 1.5 powers of ten at 400 °C.", "100 °C": {"r²SCAN": -54.5, "r²SCAN+rVV10": -54.7, "PBEsol": -53.7, "HSE06": -56.3, "DD-PBE0": -56.8, "r²SCAN's_slowest_and_fastest_cells": [-68.5, -39.2]}, "400 °C": {"r²SCAN": -24.4, "r²SCAN+rVV10": -24.5, "PBEsol": -24.0, "HSE06": -25.4, "DD-PBE0": -25.7, "r²SCAN's_slowest_and_fastest_cells": [-32.2, -15.9]}}, "by_cell": {"cell 1": {"search": "288 pulls (105 of them drawing together atoms of the film that had lost a bond) and 10 bands met 238 sites and 12 converged saddles, in 14,093 force calls, of which the last 7,753 gained little or nothing.", "barrier_eV": {"r²SCAN+rVV10": 5.99, "PBEsol": 5.77, "HSE06": 6.31, "DD-PBE0": 6.41}, "r²SCAN": {"lowest_site": {"film's_bonds_changed": {"broken": {"Si–N": 1, "N–H": 2}, "made": {"Si–H": 1}}, "neighbours_Å": "H 1.74, N 2.04, N 2.07, N 2.10, N 2.25, N 2.51", "guest's_Bader_charge_e": 2.15, "cell's_moment_μB": 1.0, "guest's_Hirshfeld_moment_μB": 0.6, "highest_filled_level": {"over_the_film's_valence_edge_eV": 2.17, "share_on_the_guest": 0.45}, "lowest_empty_level": {"over_the_film's_valence_edge_eV": 3.54, "share_on_the_guest": 0.52}, "film's_strain_energy_eV": 9.74, "atoms_within_3.6_Å_of_the_guest_xyz": "H -0.16 -1.58 0.71; N -1.30 0.61 1.45; N 1.72 0.05 1.15; N -0.56 -1.13 -1.68; N -1.85 0.86 -0.96; N 1.93 -0.31 -1.58; Si -2.50 -0.10 0.43; Si 2.80 -0.52 0.00; Si -1.76 -0.15 -2.34; Si 0.89 -1.54 -2.36; N 1.36 2.40 -1.34; N 0.12 2.93 0.89; H 2.04 2.24 -0.57; Si -1.36 2.32 1.62; N -2.85 -1.66 -0.23; Si 1.82 0.40 2.82; Si 2.00 1.24 -2.44; Si -2.19 2.56 -0.98"}, "highest_top": {"distance_from_the_lowest_site_Å": 7.6, "film's_bonds_changed_since_then": {"broken": {"Si–N": 1, "Si–H": 1}, "made": {"Si–N": 1, "N–H": 1}}, "neighbours_Å": "H 1.73, H 1.93, N 2.10, N 2.27, N 2.99", "guest's_Bader_charge_e": 1.8, "cell's_moment_μB": 1.0, "guest's_Hirshfeld_moment_μB": 0.88, "lowest_empty_level": {"over_the_film's_valence_edge_eV": 1.24, "share_on_the_guest": 0.48}, "film's_strain_energy_eV": 10.36, "atoms_within_3.6_Å_of_the_guest_xyz": "H -1.32 0.79 0.79; H 1.36 1.34 -0.20; N -0.04 -1.88 -0.95; N 1.95 -0.93 0.73; H -2.48 -0.57 -0.73; Si 0.01 -1.02 -2.54; Si 2.70 0.47 -0.13; Si 1.45 -2.41 -0.15; H -0.69 -2.67 -0.94; N 0.02 -0.76 2.89; H -1.81 2.11 1.41; H -2.26 -0.53 2.10; H 0.93 -1.23 2.84; H 2.15 1.25 2.14; N 3.00 0.12 -1.75"}, "hops": [{"top_eV": 3.92, "top_is": "the highest point of a pull or a band, as no saddle converged", "neighbours_at_the_top_Å": "N 1.90, N 2.10, N 2.16, N 2.31, Si 2.60, N 2.61", "next_site_eV": 2.56, "neighbours_there_Å": "N 2.09, N 2.11, N 2.33, N 2.39, N 2.41, Si 2.46, Si 2.77", "guest_moves_Å": 1.6, "film's_largest_move_Å": 1.9}, {"top_eV": 4.5, "top_is": "the highest point of a pull or a band, as no saddle converged", "neighbours_at_the_top_Å": "N 1.98, N 2.11, N 2.17, N 2.34, Si 2.59, N 2.68", "next_site_eV": 1.16, "neighbours_there_Å": "N 2.02, N 2.13, N 2.21, N 2.31, Si 2.44, N 2.47, N 2.98", "guest_moves_Å": 0.3, "film's_largest_move_Å": 1.6}, {"top_eV": 2.19, "neighbours_at_the_top_Å": "N 1.89, H 1.90, N 2.13, N 2.19, N 2.32, N 2.56, N 2.92", "next_site_eV": 0.56, "neighbours_there_Å": "H 1.77, N 2.06, N 2.06, N 2.10, N 2.23, N 2.51", "guest_moves_Å": 0.2, "film's_largest_move_Å": 2.9, "lesser_sites_passed": 1}, {"top_eV": 3.31, "top_is": "the highest point of a pull or a band, as no saddle converged", "neighbours_at_the_top_Å": "H 1.74, N 1.99, N 2.01, N 2.17, H 2.21, N 2.97", "next_site_eV": 2.36, "neighbours_there_Å": "H 1.75, N 1.98, N 2.03, N 2.37, N 2.59, N 2.84", "guest_moves_Å": 2.0, "film's_largest_move_Å": 2.3, "lesser_sites_passed": 1}, {"top_eV": 5.65, "top_is": "the highest point of a pull or a band, as no saddle converged", "neighbours_at_the_top_Å": "H 1.71, H 2.02, N 2.22, N 2.30, Si 2.64", "next_site_eV": 4.34, "neighbours_there_Å": "H 1.73, H 2.08, N 2.28, N 2.36, N 2.40", "guest_moves_Å": 3.7, "film's_largest_move_Å": 3.6, "lesser_sites_passed": 1}, {"neighbours_at_the_top_Å": "H 1.73, H 1.93, N 2.10, N 2.27, N 2.99", "next_site_eV": 5.32, "neighbours_there_Å": "H 1.72, H 1.95, H 2.07, N 2.15, N 2.37, N 2.51", "guest_moves_Å": 5.1, "film's_largest_move_Å": 2.5, "lesser_sites_passed": 5}], "film's_bonds_changed_at_the_end": {"broken": {"Si–N": 1, "Si–H": 1}, "made": {"Si–N": 1, "N–H": 1}}, "lasting_change_in_the_film_eV": 0.23}}, "cell 2": {"search": "9 paths that a learned potential proposed, 403 pulls (165 of them drawing together atoms of the film that had lost a bond) and 14 bands met 349 sites and 57 converged saddles, in 23,625 force calls, of which the last 8,217 gained little or nothing.", "barrier_eV": {"r²SCAN": 4.88, "r²SCAN+rVV10": 4.94, "PBEsol": 4.92, "HSE06": 4.92, "DD-PBE0": 4.95}, "r²SCAN": {"lowest_site": {"film's_bonds_changed": {"broken": {"N–H": 2}}, "neighbours_Å": "H 1.79, H 1.81, N 2.06, N 2.15, N 2.18, N 2.51, N 2.71", "guest's_Bader_charge_e": 2.14, "cell's_moment_μB": 1.0, "guest's_Hirshfeld_moment_μB": 0.71, "highest_filled_level": {"over_the_film's_valence_edge_eV": 2.07, "share_on_the_guest": 0.51}, "lowest_empty_level": {"over_the_film's_valence_edge_eV": 3.52, "share_on_the_guest": 0.51}, "film's_strain_energy_eV": 10.07, "atoms_within_3.6_Å_of_the_guest_xyz": "H -1.22 -0.77 -1.05; H -0.58 1.02 -1.38; N -1.16 1.20 1.20; N 0.75 -2.01 -0.07; N 1.11 1.86 -0.24; N 0.61 -0.20 2.43; N 2.59 -0.15 -0.79; Si 0.81 1.98 -2.00; Si -0.18 1.40 2.60; Si 2.42 -1.77 -0.20; Si 2.76 1.28 0.15; H -1.96 0.39 -2.34; N -1.29 -2.29 1.65; H 0.92 0.82 -2.92; Si -0.37 -3.15 0.41; H 2.66 -0.05 -1.80; H -2.46 0.03 2.11; H -2.89 -1.47 -0.12; Si 0.63 3.26 0.68; Si -0.14 -1.78 2.89; Si -2.07 2.61 0.83; Si 2.38 -0.34 2.52"}, "highest_top": {"distance_from_the_lowest_site_Å": 6.9, "film's_bonds_changed_since_then": {"broken": {"Si–N": 1}, "made": {"N–H": 1}}, "neighbours_Å": "H 1.76, H 1.92, N 2.02, N 2.32, N 2.63, Si 2.66, Si 3.09", "guest's_Bader_charge_e": 1.69, "cell's_moment_μB": 1.0, "guest's_Hirshfeld_moment_μB": 1.38, "highest_filled_level": {"over_the_film's_valence_edge_eV": 1.2, "share_on_the_guest": 0.55}, "lowest_empty_level": {"over_the_film's_valence_edge_eV": 2.83, "share_on_the_guest": 0.12}, "film's_strain_energy_eV": 9.33, "atoms_within_3.6_Å_of_the_guest_xyz": "H -1.11 1.36 0.14; H 0.26 1.43 -1.25; N 1.64 0.99 0.65; N -0.35 -1.94 1.22; H -2.25 0.44 1.11; Si 1.76 1.72 -0.86; N -0.84 -1.60 -1.91; Si -0.59 -2.56 -0.44; H 2.40 0.61 1.22; N -2.55 -0.53 1.13; H -1.11 1.30 2.39; N 1.12 -2.78 -0.63; H -1.81 -1.34 -2.10; Si 2.28 -2.04 0.43; Si -1.70 -1.55 2.22; H -2.45 1.41 -1.58; H 1.73 0.50 -2.75; N 2.45 1.02 -2.23"}, "hops": [{"top_eV": 3.58, "top_is": "the highest point of a pull or a band, as no saddle converged", "neighbours_at_the_top_Å": "H 1.73, H 1.75, H 1.88, N 2.02, N 2.22, N 2.57", "next_site_eV": 2.56, "neighbours_there_Å": "H 1.73, H 1.74, N 2.02, H 2.29, N 2.33, N 2.38", "guest_moves_Å": 4.2, "film's_largest_move_Å": 5.3, "lesser_sites_passed": 2}, {"top_eV": 4.05, "neighbours_at_the_top_Å": "H 1.72, H 1.72, H 1.91, N 2.42, N 2.58, N 2.70, N 2.76", "next_site_eV": 2.79, "neighbours_there_Å": "H 1.74, H 1.74, H 2.06, N 2.24, N 2.30, N 2.31, N 2.35, N 2.82", "guest_moves_Å": 2.3, "film's_largest_move_Å": 2.7}, {"top_eV": 3.98, "neighbours_at_the_top_Å": "H 1.71, H 1.75, H 2.13, N 2.21, N 2.29, N 2.48, N 2.60, N 2.93", "next_site_eV": 2.15, "neighbours_there_Å": "H 1.75, N 1.97, N 2.31, H 2.34, Si 2.43, N 2.49, N 2.99", "guest_moves_Å": 1.3, "film's_largest_move_Å": 2.0, "lesser_sites_passed": 2}, {"top_eV": 4.88, "neighbours_at_the_top_Å": "H 1.76, H 1.92, N 2.02, N 2.32, N 2.63, Si 2.66, Si 3.09", "next_site_eV": 2.44, "neighbours_there_Å": "H 1.75, N 1.80, H 2.01, N 2.37, N 2.46, N 2.53", "guest_moves_Å": 4.1, "film's_largest_move_Å": 6.0, "lesser_sites_passed": 2}, {"top_eV": 3.76, "top_is": "the highest point of a pull or a band, as no saddle converged", "neighbours_at_the_top_Å": "H 1.76, H 1.83, N 1.89, N 2.30, N 2.43, N 2.83", "next_site_eV": 1.84, "neighbours_there_Å": "H 1.79, H 1.81, N 2.18, N 2.22, N 2.33, N 2.38, N 2.62", "guest_moves_Å": 1.8, "film's_largest_move_Å": 1.9, "lesser_sites_passed": 1}, {"top_eV": 4.01, "top_is": "the highest point of a pull or a band, as no saddle converged", "neighbours_at_the_top_Å": "H 1.70, N 1.99, N 2.31, N 2.44, N 2.56", "next_site_eV": 3.75, "neighbours_there_Å": "H 1.72, H 1.94, N 2.03, N 2.37, N 2.40, N 2.66, N 2.75", "guest_moves_Å": 2.9, "film's_largest_move_Å": 5.5, "lesser_sites_passed": 1}], "film's_bonds_changed_at_the_end": {"broken": {"Si–N": 2, "N–H": 2}, "made": {"Si–H": 1, "Si–N": 1, "N–H": 2}}, "lasting_change_in_the_film_eV": 1.26}}, "cell 3": {"search": "8 paths that a learned potential proposed, 538 pulls (226 of them drawing together atoms of the film that had lost a bond) and 23 bands met 392 sites and 59 converged saddles, in 28,658 force calls, of which the last 8,396 gained little or nothing.", "barrier_eV": {"r²SCAN": 5.22, "r²SCAN+rVV10": 5.23, "PBEsol": 5.15, "HSE06": 5.36, "DD-PBE0": 5.4}, "r²SCAN": {"lowest_site": {"film's_bonds_changed": {"broken": {"N–H": 2}}, "neighbours_Å": "H 1.77, H 1.77, N 2.10, N 2.21, N 2.35, N 2.38, N 2.41", "guest's_Bader_charge_e": 2.1, "cell's_moment_μB": 1.0, "guest's_Hirshfeld_moment_μB": 0.74, "highest_filled_level": {"over_the_film's_valence_edge_eV": 2.27, "share_on_the_guest": 0.57}, "lowest_empty_level": {"over_the_film's_valence_edge_eV": 3.78, "share_on_the_guest": 0.52}, "film's_strain_energy_eV": 9.56, "atoms_within_3.6_Å_of_the_guest_xyz": "H 0.88 -1.42 0.59; H -1.03 -0.92 1.12; N 0.88 1.89 -0.26; N -1.35 1.62 0.67; N 0.93 0.51 2.10; N 1.41 -0.41 -1.88; N -0.78 -1.89 -1.29; H 1.57 -0.28 1.95; H -0.46 -2.52 -0.55; Si -0.45 2.96 0.09; Si 2.54 1.63 -0.20; Si 0.38 -1.66 -2.61; Si 1.46 1.15 -2.72; Si -0.13 -0.19 3.35; Si -2.02 1.57 2.20; N 3.40 0.08 0.04; N -0.26 1.50 -3.06; Si 3.14 -0.69 -1.46; N -1.81 0.05 3.09"}, "highest_top": {"distance_from_the_lowest_site_Å": 2.7, "film's_bonds_changed_since_then": {"made": {"Si–N": 1}}, "neighbours_Å": "H 1.70, H 1.74, N 2.03, H 2.09, H 2.21, N 2.24", "guest's_Bader_charge_e": 1.98, "cell's_moment_μB": 1.0, "guest's_Hirshfeld_moment_μB": 0.79, "highest_filled_level": {"over_the_film's_valence_edge_eV": 0.99, "share_on_the_guest": 0.53}, "lowest_empty_level": {"over_the_film's_valence_edge_eV": 2.02, "share_on_the_guest": 0.55}, "film's_strain_energy_eV": 11.4, "atoms_within_3.6_Å_of_the_guest_xyz": "H -0.04 -1.56 0.69; H 1.41 0.51 -0.89; N -0.05 1.45 1.43; H 1.67 -0.14 1.25; H -1.79 -0.82 1.02; N -2.21 -0.12 0.36; Si 1.72 1.36 1.72; H 1.28 -1.54 -2.21; H 2.37 2.08 -0.36; Si -0.28 3.12 0.54; N 0.22 3.02 -1.00; N -1.63 -1.88 -2.00; N 0.95 -0.91 -2.93; Si -2.82 -1.30 -0.87; Si -1.01 1.17 2.94; H 2.15 -2.36 1.08; N 2.09 -2.77 0.16; N 2.67 2.19 0.61; Si -0.75 -0.99 -3.29"}, "hops": [{"top_eV": 5.22, "neighbours_at_the_top_Å": "H 1.70, H 1.74, N 2.03, H 2.09, H 2.21, N 2.24", "next_site_eV": 2.26, "neighbours_there_Å": "H 1.74, H 1.75, N 2.07, H 2.14, N 2.23, N 2.35, H 2.54", "guest_moves_Å": 3.4, "film's_largest_move_Å": 5.8, "lesser_sites_passed": 4}, {"top_eV": 5.11, "neighbours_at_the_top_Å": "H 1.76, H 1.77, H 1.83, H 2.12, N 2.27, N 2.82", "next_site_eV": 2.8, "neighbours_there_Å": "H 1.71, H 1.74, H 1.97, H 1.98, N 2.14, N 2.24, N 2.60", "guest_moves_Å": 3.6, "film's_largest_move_Å": 3.1, "lesser_sites_passed": 1}, {"top_eV": 4.07, "neighbours_at_the_top_Å": "H 1.67, H 1.73, H 1.87, H 1.96, N 2.11, N 2.58, N 2.73, N 2.74", "next_site_eV": 1.31, "neighbours_there_Å": "H 1.75, H 1.81, H 1.82, H 2.02, N 2.08, N 2.11, H 2.42", "guest_moves_Å": 1.2, "film's_largest_move_Å": 3.4, "lesser_sites_passed": 2}, {"top_eV": 3.65, "top_is": "the highest point of a pull or a band, as no saddle converged", "neighbours_at_the_top_Å": "H 1.79, H 1.79, H 1.83, H 1.91, N 2.01, N 2.17, N 2.36, N 2.61", "next_site_eV": 0.17, "neighbours_there_Å": "H 1.78, H 1.87, N 2.07, N 2.19, N 2.29, N 2.30, N 2.64", "guest_moves_Å": 1.9, "film's_largest_move_Å": 1.5, "lesser_sites_passed": 2}, {"top_eV": 1.75, "neighbours_at_the_top_Å": "H 1.70, N 1.99, N 2.18, N 2.30, N 2.35, N 2.75", "next_site_eV": 1.12, "neighbours_there_Å": "H 1.71, N 1.98, N 2.27, N 2.28, N 2.49, N 2.69, N 2.96", "guest_moves_Å": 2.6, "film's_largest_move_Å": 3.1, "lesser_sites_passed": 3}, {"top_eV": 1.68, "neighbours_at_the_top_Å": "H 1.70, N 1.98, N 2.34, H 2.38, N 2.47, N 2.72, N 2.75, N 2.95", "next_site_eV": 1.5, "neighbours_there_Å": "H 1.69, N 2.02, H 2.04, N 2.38, N 2.40, N 2.54, N 2.87", "guest_moves_Å": 0.7, "film's_largest_move_Å": 0.8}], "film's_bonds_changed_at_the_end": {"broken": {"Si–N": 2}, "made": {"Si–N": 2, "Si–H": 1}}, "lasting_change_in_the_film_eV": -1.4}}, "cell 4": {"search": "443 pulls (147 of them drawing together atoms of the film that had lost a bond) and 18 bands met 276 sites and 25 converged saddles, in 20,560 force calls, of which the last 7,855 gained little or nothing.", "barrier_eV": {"r²SCAN": 3.86, "r²SCAN+rVV10": 3.87, "PBEsol": 3.94, "HSE06": 3.91, "DD-PBE0": 3.91}, "r²SCAN": {"lowest_site": {"film's_bonds_changed": {"broken": {"Si–N": 2, "N–H": 1}, "made": {"Si–N": 2, "Si–H": 1}}, "neighbours_Å": "H 1.90, H 1.93, N 1.98, N 2.20, N 2.27, N 2.36", "guest's_Bader_charge_e": 1.96, "cell's_moment_μB": 1.0, "guest's_Hirshfeld_moment_μB": 0.73, "highest_filled_level": {"over_the_film's_valence_edge_eV": 1.72, "share_on_the_guest": 0.54}, "lowest_empty_level": {"over_the_film's_valence_edge_eV": 2.9, "share_on_the_guest": 0.45}, "film's_strain_energy_eV": 8.33, "atoms_within_3.6_Å_of_the_guest_xyz": "H -1.25 1.40 0.20; H 0.82 -0.83 -1.54; N 1.45 1.34 -0.18; N 0.50 0.58 2.06; N 0.80 -1.88 0.98; N -1.63 -1.42 0.93; Si -1.06 1.75 -1.42; H -2.43 -1.45 0.29; Si 0.89 -1.06 2.54; H 1.74 -2.23 0.76; Si -0.65 -2.84 0.72; Si 1.96 1.84 1.45; Si 2.28 -1.22 -1.99; Si 1.57 2.49 -1.50; N -0.04 3.16 -1.39; N -0.80 -3.27 -0.95; Si -0.71 1.18 3.22"}, "highest_top": {"distance_from_the_lowest_site_Å": 1.7, "film's_bonds_changed_since_then": {"broken": {"Si–H": 1, "Si–N": 1}, "made": {"Si–N": 1}}, "neighbours_Å": "H 1.80, H 1.80, N 2.13, N 2.40, Si 2.50, N 2.85", "guest's_Bader_charge_e": 1.84, "cell's_moment_μB": 1.0, "guest's_Hirshfeld_moment_μB": 0.81, "highest_filled_level": {"over_the_film's_valence_edge_eV": 1.06, "share_on_the_guest": 0.56}, "lowest_empty_level": {"over_the_film's_valence_edge_eV": 2.42, "share_on_the_guest": 0.47}, "film's_strain_energy_eV": 9.96, "atoms_within_3.6_Å_of_the_guest_xyz": "H -1.56 -0.27 -0.85; H 1.21 -0.91 0.98; N 1.46 -0.53 -1.46; N 1.20 1.59 1.34; Si -0.56 2.09 1.25; Si 2.29 -1.17 -0.17; H 1.08 -1.04 -2.27; N 1.27 2.10 -1.45; N -0.77 -2.87 0.65; H -2.34 -1.14 1.90; Si 1.50 2.86 0.14; N -1.61 -1.20 2.60; H -3.22 -0.93 -0.31; H -1.97 -0.94 -2.59; H 0.62 2.72 -1.92; N 3.47 -0.07 0.32; N -0.08 3.52 0.38; Si -0.65 -2.58 2.40"}, "hops": [{"top_eV": 1.19, "top_is": "the highest point of a pull or a band, as no saddle converged", "neighbours_at_the_top_Å": "H 1.92, N 1.95, N 2.17, N 2.25, N 2.35, Si 2.68", "next_site_eV": 0.08, "neighbours_there_Å": "N 1.90, H 1.93, N 2.20, N 2.27, N 2.39, Si 2.67", "guest_moves_Å": 0.2, "film's_largest_move_Å": 1.8, "lesser_sites_passed": 1}, {"top_eV": 1.93, "neighbours_at_the_top_Å": "H 1.73, N 1.97, N 2.14, N 2.34, N 2.39, Si 2.68", "next_site_eV": 0.78, "neighbours_there_Å": "H 1.83, N 2.01, N 2.07, N 2.33, N 2.37, N 2.39, Si 2.66", "guest_moves_Å": 0.2, "film's_largest_move_Å": 2.3}, {"top_eV": 3.86, "neighbours_at_the_top_Å": "H 1.80, H 1.80, N 2.13, N 2.40, Si 2.50, N 2.85", "next_site_eV": 0.43, "neighbours_there_Å": "H 1.79, N 1.98, N 2.08, N 2.19", "guest_moves_Å": 4.1, "film's_largest_move_Å": 2.3, "lesser_sites_passed": 6}, {"top_eV": 3.07, "neighbours_at_the_top_Å": "H 1.73, N 2.18, N 2.28, Si 2.42, N 2.65, N 2.83", "next_site_eV": 1.63, "neighbours_there_Å": "H 1.77, H 2.04, N 2.31, N 2.32, N 2.38, Si 2.50, N 2.58, N 2.70", "guest_moves_Å": 3.7, "film's_largest_move_Å": 4.1, "lesser_sites_passed": 5}, {"top_eV": 3.58, "neighbours_at_the_top_Å": "H 1.76, N 2.20, N 2.20, N 2.34, Si 2.56, N 2.71, N 2.87", "next_site_eV": 2.23, "neighbours_there_Å": "H 1.80, N 2.31, N 2.38, N 2.41, N 2.45, N 2.66", "guest_moves_Å": 3.3, "film's_largest_move_Å": 1.4, "lesser_sites_passed": 2}, {"top_eV": 2.99, "neighbours_at_the_top_Å": "N 2.21, N 2.25, N 2.28, H 2.45, H 2.61, N 2.78", "next_site_eV": 2.97, "neighbours_there_Å": "N 2.15, N 2.24, N 2.25, N 2.59", "guest_moves_Å": 1.5, "film's_largest_move_Å": 0.8}], "film's_bonds_changed_at_the_end": {"broken": {"Si–N": 2}, "made": {"Si–N": 2}}, "lasting_change_in_the_film_eV": -0.7}}}, "doubts": ["Some of these results are doubtful; see the notes after them."], "notes_on_the_results": {"doubts": ["In cell 1 the guest leaves the film damaged, so a lower way probably exists, which may be a collective one.", "In cell 2 the guest leaves the film damaged, so a lower way probably exists, which may be a collective one.", "At the lowest site in cell 4, the guest binds to or undoes a flaw of the cell's own (N with 2 bonds), which may hold some of the charge, and may be rarer in a real film."]}, "run_times": ["further relaxations at one charge, in r²SCAN at the searches' cutoff, in our DFT code, 4 runs (133 atoms): 134 to 153 s each on one H100.", "a stretch of the search for hops, in r²SCAN at the searches' cutoff, in our DFT code, 9 runs (133 atoms): 678 to 4,261 s each on one H100.", "searches for saddles and their ends with a learned potential, and not DFT, 8 runs (133 atoms): 441 to 818 s each on one shared H100.", "single points in r²SCAN, with the search for lower states, in our DFT code, 17 runs (132 to 133 atoms): 191 to 903 s each on 8 vCPUs (AMD EPYC 9755, Intel Xeon 6975P-C).", "single points in r²SCAN, then r²SCAN+rVV10, then PBEsol, with the search for lower states, in our DFT code, 9 runs (133 atoms): 161 to 399 s each on 8 vCPUs (AMD EPYC 9755, Intel Xeon Platinum 8488C).", "single points in HSE06, then DD-PBE0, with the search for lower states, in our DFT code, 9 runs (133 atoms): 25 to 38 s each on one H100.", "relaxations of the film with the guest taken out, in r²SCAN at the searches' cutoff, in our DFT code, 5 runs (132 atoms): 347 to 487 s each on 4 vCPUs (AMD EPYC 9755).", "saddles from proposed paths, in r²SCAN at the searches' cutoff, in our DFT code, 2 runs (133 atoms): 429 to 501 s each on one H100.", "bands that could complete a lower chain, in r²SCAN at the searches' cutoff, in our DFT code, 2 runs (133 atoms): 113 to 209 s each on one H100."]}